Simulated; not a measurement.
{"material": "TaPd₂ on Ge(110)", "family": "metallic compounds on silicon and germanium", "design": {"semiconductor": "Ge", "face": "(110)", "contact": "TaPd2"}, "name": "TaPd₂ on Ge(110)", "semiconductor": "Ge", "semiconductor_face": "(110)", "contact": "TaPd2", "contact_structure": "relaxed from COD 1523675", "contact_space_group": "Immm", "spin": "none, so any magnetic order is left out", "terminating_element": null, "segregated_element": null, "method": "Periodic cells of alternating semiconductor and contact, each with two interfaces and its own orientation of the contact, which takes the strain. The learned potential PET-MAD chose each cell's endings and arrangement. Our DFT code then relaxed all but the semiconductor's middle in r²SCAN (PAW, 480 eV). A barrier joins r²SCAN's Fermi level to the bulk's HSE06 band edges through the electrostatic potential in that middle, with spin–orbit coupling in the valence edge. It and the interface energy are means of the cell's two interfaces. The interface energy is against the bulk semiconductor and the strained contact, whose strain energy is the learned potential's, at the chemical potentials given, and against the pure element for any added atoms. A relaxation has settled once its forces are under 0.12 eV/Å and the next step promises under 0.03 eV, or once they are under 0.35 eV/Å and two steps have gained under 0.03 eV.", "check_against_measurements": {"summary": "This method failed its comparison with measurements on such contacts. Against published barriers of 12 compound contacts on Si and Ge, half of them sputtered nitrides and most with one reading, it was 0.30 eV off (root mean square). The difference between two contacts was 0.36 eV off, which is worse than the 0.26 eV of predicting none, and had the right sign in only 7 of 18 pairs that differ by 0.2 eV or more. Three of the nitrides, including the worst miss, had an amorphous layer at the interface, which the calculation lacks, but it fails without them too. SiGe and interface energies are unchecked. So these values are this method's, and aren't known to be a real contact's.", "properties": {}}, "known_limit": "In the comparison with measurements, six of the seven contacts on Ge whose electron barriers were calculated under 0.35 eV measure 0.49 to 0.60 eV. So a low calculated electron barrier on Ge, or a high one for holes, is probably not a real contact's.", "notes": ["every interface is clean and at 0 K; the search lets the outer 3 to 4 Å of each crystal mix, which for a reactive metal can take up most or all of the contact, as that may be only 11 Å thick", "the search is short and can miss the lowest arrangement, and the barriers have no image lowering or band bending", "the k-mesh is shifted to leave out the zone's centre, so states at a band's very edge aren't sampled; a negative barrier means that the Fermi level lies in the band, and its size is rough", "VASP supplied the band edges' small steps from the k-mesh to the true extrema, and the spin–orbit shift"], "caution": "Some of these results are doubtful; see the notes after them.", "electron_barrier_eV": 0.6, "hole_barrier_eV": 0.05, "hse06_band_gap_eV": 0.65, "interface_energy_J_per_m2": 0.4, "values_are": "means over the cells", "cells_without_a_result": 0, "barrier_standard_error_eV": 0.08, "barrier_standard_error_is": "from the 0.14 eV by which such a contact's cells usually scatter", "chemical_potentials_against_the_elements_eV": {"Ge": 0.0, "Ta": -0.7, "Pd": -0.35}, "cells": [{"contact_face": "(001)", "contact_strains_percent": [4.7, -1.5], "area_angstrom2": 45.6, "formula": "Ge53Pd36Ta12", "electron_barrier_eV": 0.6, "hole_barrier_eV": 0.05, "interface_energy_J_per_m2": 0.33, "depth_of_the_deepest_atom_whose_bonding_differs_from_the_bulks_angstrom": 4.0, "k_mesh": [4, 4, 1], "largest_force_eV_per_angstrom": 0.086, "relaxation_settled": true, "thickest_mixed_layer_angstrom": 3.6, "contact_atoms": 48, "contact_atoms_over_3.6_angstrom_from_the_semiconductors": 26, "structure_from_the_learned_potential": {"lattice_angstrom": [[4.013, 5.676, 0.0], [-4.013, 5.676, 0.0], [-0.224, 5.173, 41.889]], "species": ["Ta", "Ta", "Ta", "Ta", "Pd", "Pd", "Pd", "Pd", "Pd", "Pd", "Pd", "Pd", "Ge", "Ge", "Pd", "Ge", "Ge", "Ge", "Pd", "Ge", "Ge", "Ge", "Ge", "Ge", "Ge", "Ge", "Ge", "Ge", "Ge", "Ge", "Ge", "Ge", "Ge", "Ge", "Ge", "Ge", "Ge", "Ge", "Ge", "Ge", "Ge", "Ge", "Ge", "Ge", "Ge", "Ge", "Ge", "Ge", "Ge", "Ge", "Ge", "Ge", "Ge", "Ge", "Ge", "Ge", "Ge", "Ge", "Ge", "Ge", "Ge", "Ge", "Pd", "Ge", "Pd", "Ge", "Ge", "Pd", "Pd", "Pd", "Pd", "Ge", "Ge", "Pd", "Pd", "Pd", "Pd", "Ta", "Ta", "Ta", "Ta", "Pd", "Pd", "Pd", "Pd", "Pd", "Pd", "Pd", "Pd", "Ta", "Ta", "Ta", "Ta", "Pd", "Pd", "Pd", "Pd", "Pd", "Pd", "Pd", "Pd"], "cartesian_positions_angstrom": [[0.189, 4.215, -15.704], [0.192, 9.873, -15.687], [0.196, 1.365, -15.679], [0.18, 7.03, -15.68], [2.183, 2.801, -14.376], [-1.814, 2.788, -14.392], [-1.836, 5.608, -14.363], [2.211, 5.617, -14.334], [0.131, 7.066, -12.954], [0.29, 1.354, -12.869], [0.08, 4.204, -12.768], [0.312, 9.843, -12.718], [2.199, 3.07, -11.953], [-1.704, 2.635, -11.964], [2.145, 5.706, -11.547], [-0.199, 5.436, -10.572], [0.29, 10.942, -10.428], [-2.017, 7.092, -10.106], [0.646, 8.12, -10.213], [2.027, 6.21, -9.134], [0.101, 4.375, -8.183], [0.007, 9.942, -8.096], [2.013, 2.802, -8.046], [-1.928, 2.864, -8.047], [-2.007, 7.095, -6.02], [2.007, 7.095, -6.02], [-4.013, 5.676, -6.02], [0.0, 5.676, -6.02], [0.0, 9.932, -4.013], [0.0, 4.257, -4.013], [-2.007, 8.514, -4.013], [-2.007, 2.838, -4.013], [-2.007, 7.095, -2.007], [2.007, 7.095, -2.007], [-4.013, 5.676, -2.007], [0.0, 5.676, -2.007], [0.0, 9.932, 0.0], [0.0, 4.257, 0.0], [-2.007, 8.514, 0.0], [-2.007, 2.838, 0.0], [-2.007, 7.095, 2.007], [2.007, 7.095, 2.007], [-4.013, 5.676, 2.007], [0.0, 5.676, 2.007], [0.0, 9.932, 4.013], [0.0, 4.257, 4.013], [-2.007, 8.514, 4.013], [-2.007, 2.838, 4.013], [-2.007, 7.095, 6.02], [2.007, 7.095, 6.02], [-4.013, 5.676, 6.02], [0.0, 5.676, 6.02], [-0.002, 4.219, 8.013], [-1.963, 8.496, 8.035], [1.96, 8.496, 8.035], [-0.001, 9.996, 8.074], [-0.002, 0.083, 10.125], [-1.959, 7.173, 10.141], [1.952, 7.173, 10.139], [-0.003, 5.348, 10.224], [1.44, 3.553, 11.517], [-1.454, 3.55, 11.518], [-0.009, 7.217, 11.993], [-0.044, 9.851, 12.048], [0.008, 2.63, 13.319], [-2.034, 6.842, 13.636], [1.985, 6.957, 13.677], [2.119, 4.469, 13.798], [-2.233, 4.346, 13.804], [-0.034, 6.626, 15.021], [-0.028, 0.498, 15.078], [-0.031, 4.031, 15.331], [-0.076, 9.22, 15.359], [2.076, 7.92, 16.373], [-2.156, 7.917, 16.378], [-2.023, 5.08, 16.55], [1.955, 5.09, 16.557], [-0.039, 6.538, 17.841], [-0.038, 0.831, 17.9], [-0.033, 9.374, 17.983], [-0.036, 3.68, 18.003], [1.97, 7.943, 19.231], [-2.033, 5.123, 19.281], [-2.038, 7.944, 19.231], [1.964, 5.122, 19.282], [-0.034, 9.374, 20.685], [-0.034, 0.864, 20.657], [-0.036, 3.691, 20.692], [-0.034, 6.542, 20.644], [1.968, 5.116, 22.043], [1.968, 7.95, 22.031], [-2.04, 5.118, 22.047], [-2.04, 7.952, 22.03], [-0.031, 9.377, 23.426], [-0.034, 0.86, 23.42], [-0.036, 3.697, 23.431], [-0.034, 6.538, 23.417], [1.967, 5.12, 24.799], [1.972, 7.957, 24.802], [-2.034, 5.122, 24.814], [-2.039, 7.954, 24.794]]}, "structure_relaxed_in_r2scan": {"lattice_angstrom": [[4.013, 5.676, 0.0], [-4.013, 5.676, 0.0], [-0.218, 5.174, 41.888]], "species": ["Ta", "Ta", "Ta", "Ta", "Pd", "Pd", "Pd", "Pd", "Pd", "Pd", "Pd", "Pd", "Ge", "Ge", "Pd", "Ge", "Ge", "Ge", "Pd", "Ge", "Ge", "Ge", "Ge", "Ge", "Ge", "Ge", "Ge", "Ge", "Ge", "Ge", "Ge", "Ge", "Ge", "Ge", "Ge", "Ge", "Ge", "Ge", "Ge", "Ge", "Ge", "Ge", "Ge", "Ge", "Ge", "Ge", "Ge", "Ge", "Ge", "Ge", "Ge", "Ge", "Ge", "Ge", "Ge", "Ge", "Ge", "Ge", "Ge", "Ge", "Ge", "Ge", "Pd", "Ge", "Pd", "Ge", "Ge", "Pd", "Pd", "Pd", "Pd", "Ge", "Ge", "Pd", "Pd", "Pd", "Pd", "Ta", "Ta", "Ta", "Ta", "Pd", "Pd", "Pd", "Pd", "Pd", "Pd", "Pd", "Pd", "Ta", "Ta", "Ta", "Ta", "Pd", "Pd", "Pd", "Pd", "Pd", "Pd", "Pd", "Pd"], "cartesian_positions_angstrom": [[0.167, 4.223, -15.721], [0.199, 9.909, -15.709], [0.191, 1.378, -15.706], [0.177, 7.039, -15.703], [2.192, 2.809, -14.389], [-1.839, 2.81, -14.394], [-1.832, 5.62, -14.365], [2.186, 5.617, -14.34], [0.12, 7.069, -12.988], [0.261, 1.362, -12.959], [0.08, 4.203, -12.79], [0.287, 9.868, -12.734], [2.184, 3.033, -11.974], [-1.718, 2.652, -11.974], [2.146, 5.725, -11.59], [-0.186, 5.339, -10.538], [0.292, 10.955, -10.403], [-1.962, 7.096, -10.089], [0.672, 8.226, -10.199], [1.98, 6.227, -9.159], [0.068, 4.342, -8.142], [-0.022, 9.964, -8.055], [2.002, 2.818, -8.022], [-1.972, 2.894, -7.998], [-2.007, 7.095, -6.02], [2.007, 7.095, -6.02], [-4.013, 5.676, -6.02], [0.0, 5.676, -6.02], [0.0, 9.932, -4.013], [0.0, 4.257, -4.013], [-2.007, 8.514, -4.013], [-2.007, 2.838, -4.013], [-2.007, 7.095, -2.007], [2.007, 7.095, -2.007], [-4.013, 5.676, -2.007], [0.0, 5.676, -2.007], [0.0, 9.932, 0.0], [0.0, 4.257, 0.0], [-2.007, 8.514, 0.0], [-2.007, 2.838, 0.0], [-2.007, 7.095, 2.007], [2.007, 7.095, 2.007], [-4.013, 5.676, 2.007], [0.0, 5.676, 2.007], [0.0, 9.932, 4.013], [0.0, 4.257, 4.013], [-2.007, 8.514, 4.013], [-2.007, 2.838, 4.013], [-2.007, 7.095, 6.02], [2.007, 7.095, 6.02], [-4.013, 5.676, 6.02], [0.0, 5.676, 6.02], [-0.0, 4.224, 7.998], [-1.972, 8.497, 8.028], [1.974, 8.493, 8.033], [0.002, 9.98, 8.061], [0.017, 0.055, 10.103], [-1.977, 7.19, 10.124], [2.019, 7.212, 10.143], [0.07, 5.269, 10.217], [1.416, 3.509, 11.481], [-1.356, 3.548, 11.488], [0.006, 7.136, 11.83], [-0.076, 9.769, 11.979], [0.049, 2.548, 13.32], [-2.004, 6.664, 13.544], [1.962, 6.897, 13.571], [2.134, 4.409, 13.779], [-2.314, 4.111, 13.777], [-0.024, 6.662, 14.988], [-0.028, 0.408, 15.049], [-0.054, 4.061, 15.22], [-0.124, 9.198, 15.408], [2.186, 7.938, 16.311], [-2.295, 7.94, 16.3], [-1.952, 5.116, 16.522], [1.878, 5.118, 16.532], [-0.043, 6.579, 17.824], [-0.044, 0.866, 17.88], [-0.023, 9.432, 17.964], [-0.038, 3.724, 18.014], [1.968, 7.973, 19.196], [-2.03, 5.146, 19.26], [-2.042, 7.978, 19.191], [1.956, 5.145, 19.262], [-0.034, 9.4, 20.662], [-0.029, 0.892, 20.633], [-0.043, 3.711, 20.666], [-0.043, 6.571, 20.628], [1.972, 5.14, 22.036], [1.957, 7.958, 22.022], [-2.045, 5.134, 22.047], [-2.031, 7.991, 22.017], [-0.028, 9.395, 23.424], [-0.028, 0.875, 23.405], [-0.044, 3.712, 23.42], [-0.045, 6.548, 23.407], [1.969, 5.13, 24.78], [1.972, 7.976, 24.786], [-2.038, 5.134, 24.813], [-2.047, 7.966, 24.783]]}}, {"contact_face": "(001)", "contact_strains_percent": [4.7, -1.5], "area_angstrom2": 68.3, "formula": "Ge78Pd49Ta18", "electron_barrier_eV": 0.54, "hole_barrier_eV": 0.12, "interface_energy_J_per_m2": 0.45, "rough_electron_barriers_at_the_semiconductors_upper_and_lower_faces_from_the_field_in_its_middle_eV": [0.48, 0.6], "k_mesh": [4, 4, 1], "largest_force_eV_per_angstrom": 0.075, "relaxation_settled": true, "thickest_mixed_layer_angstrom": 2.3, "contact_atoms": 67, "contact_atoms_over_3.6_angstrom_from_the_semiconductors": 38, "structure_from_the_learned_potential": {"lattice_angstrom": [[4.013, 5.676, 0.0], [-8.027, 5.676, 0.0], [-1.999, 5.372, 40.864]], "species": ["Ta", "Ta", "Ta", "Ta", "Ta", "Ta", "Pd", "Pd", "Pd", "Pd", "Pd", "Pd", "Ge", "Pd", "Pd", "Pd", "Ge", "Pd", "Pd", "Ge", "Ge", "Ge", "Pd", "Ge", "Ge", "Ge", "Ge", "Ge", "Ge", "Ge", "Ge", "Ge", "Ge", "Ge", "Ge", "Ge", "Ge", "Ge", "Ge", "Ge", "Ge", "Ge", "Ge", "Ge", "Ge", "Ge", "Ge", "Ge", "Ge", "Ge", "Ge", "Ge", "Ge", "Ge", "Ge", "Ge", "Ge", "Ge", "Ge", "Ge", "Ge", "Ge", "Ge", "Ge", "Ge", "Ge", "Ge", "Ge", "Ge", "Ge", "Ge", "Ge", "Ge", "Ge", "Ge", "Ge", "Ge", "Ge", "Ge", "Ge", "Ge", "Ge", "Ge", "Ge", "Ge", "Ge", "Ge", "Ge", "Ge", "Ge", "Pd", "Ge", "Pd", "Ge", "Ge", "Ge", "Ge", "Pd", "Pd", "Pd", "Pd", "Pd", "Ge", "Pd", "Pd", "Pd", "Pd", "Pd", "Pd", "Ta", "Ta", "Ta", "Ta", "Ta", "Ta", "Pd", "Pd", "Pd", "Pd", "Pd", "Pd", "Pd", "Pd", "Pd", "Pd", "Pd", "Pd", "Ta", "Ta", "Ta", "Ta", "Ta", "Ta", "Pd", "Pd", "Pd", "Pd", "Pd", "Pd", "Pd", "Pd", "Pd", "Pd", "Pd", "Pd"], "cartesian_positions_angstrom": [[-4.541, 7.813, -16.339], [-1.786, 8.717, -16.253], [-3.064, 3.999, -16.19], [2.215, 5.834, -16.114], [-7.107, 6.738, -16.09], [-0.476, 4.965, -16.063], [-2.623, 6.523, -14.903], [-1.053, 2.482, -14.827], [1.538, 3.462, -14.782], [0.198, 7.402, -14.749], [-3.77, 10.008, -14.729], [-5.111, 5.185, -14.617], [-4.663, 7.535, -13.667], [-2.663, 4.136, -13.458], [2.126, 5.811, -13.408], [-7.162, 6.78, -13.264], [-1.152, 6.101, -13.088], [-2.387, 8.338, -12.573], [0.104, 4.201, -12.357], [-1.327, 2.278, -12.275], [-4.703, 4.409, -12.199], [-3.941, 10.247, -12.142], [0.259, 7.719, -11.829], [2.119, 3.013, -11.799], [-1.998, 7.162, -10.282], [-0.06, 5.487, -10.205], [-4.042, 5.694, -10.134], [1.948, 6.996, -9.956], [-7.97, 5.736, -9.953], [-5.972, 7.155, -9.887], [-1.985, 8.458, -8.112], [-4.025, 4.277, -8.087], [-0.028, 4.265, -8.035], [-2.03, 2.843, -8.029], [-3.966, 9.916, -8.006], [2.011, 2.904, -7.942], [-2.007, 7.095, -6.02], [-6.02, 7.095, -6.02], [2.007, 7.095, -6.02], [-4.013, 5.676, -6.02], [-8.027, 5.676, -6.02], [0.0, 5.676, -6.02], [-4.013, 4.257, -4.013], [-4.013, 9.932, -4.013], [0.0, 4.257, -4.013], [-2.007, 8.514, -4.013], [-6.02, 8.514, -4.013], [-2.007, 2.838, -4.013], [-2.007, 7.095, -2.007], [-6.02, 7.095, -2.007], [2.007, 7.095, -2.007], [-4.013, 5.676, -2.007], [-8.027, 5.676, -2.007], [0.0, 5.676, -2.007], [-4.013, 4.257, 0.0], [-4.013, 9.932, 0.0], [0.0, 4.257, 0.0], [-2.007, 8.514, 0.0], [-6.02, 8.514, 0.0], [-2.007, 2.838, 0.0], [-2.007, 7.095, 2.007], [-6.02, 7.095, 2.007], [2.007, 7.095, 2.007], [-4.013, 5.676, 2.007], [-8.027, 5.676, 2.007], [0.0, 5.676, 2.007], [-4.013, 4.257, 4.013], [-4.013, 9.932, 4.013], [0.0, 4.257, 4.013], [-2.007, 8.514, 4.013], [-6.02, 8.514, 4.013], [-2.007, 2.838, 4.013], [-2.007, 7.095, 6.02], [-6.02, 7.095, 6.02], [2.007, 7.095, 6.02], [-4.013, 5.676, 6.02], [-8.027, 5.676, 6.02], [0.0, 5.676, 6.02], [-2.006, 2.91, 7.919], [-4.045, 4.209, 7.919], [-2.031, 8.489, 8.056], [0.02, 4.283, 8.089], [-4.029, 9.929, 8.084], [-6.006, 8.48, 8.096], [-1.981, 1.577, 9.909], [-5.954, 6.931, 10.06], [-0.066, 0.102, 10.052], [-4.214, 5.218, 10.096], [0.075, 5.689, 10.172], [-1.46, 7.697, 10.346], [-2.326, 5.609, 11.505], [-1.853, 3.157, 11.828], [-4.352, 3.597, 11.988], [-5.932, 7.25, 12.529], [-2.779, 8.235, 12.56], [3.577, 5.895, 12.582], [0.545, 4.998, 12.574], [0.1, 2.703, 13.448], [-5.089, 9.355, 13.514], [-6.343, 4.827, 13.558], [1.529, 7.263, 13.573], [-1.132, 6.586, 13.723], [-3.732, 5.452, 13.736], [-1.762, 4.113, 15.026], [-4.425, 3.233, 15.016], [-3.111, 8.003, 15.058], [-5.767, 7.064, 15.06], [0.9, 5.01, 15.075], [-0.416, 0.346, 15.081], [-2.451, 1.769, 16.376], [-1.096, 6.518, 16.415], [-6.423, 4.645, 16.415], [0.221, 2.704, 16.442], [-5.118, 9.367, 16.451], [-3.761, 5.61, 16.457], [-4.437, 3.215, 17.776], [-0.429, 0.364, 17.796], [-3.098, 7.966, 17.8], [-1.768, 4.152, 17.782], [0.898, 5.096, 17.795], [-5.783, 7.001, 17.8], [-1.1, 6.529, 19.186], [-5.114, 9.353, 19.191], [-3.774, 5.585, 19.193], [-2.44, 1.794, 19.149], [0.237, 2.738, 19.182], [-6.447, 4.633, 19.188], [-1.774, 4.168, 20.545], [-5.785, 6.982, 20.578], [-4.459, 3.219, 20.551], [0.909, 5.102, 20.561], [-0.434, 0.364, 20.545], [-3.107, 7.936, 20.579], [-1.087, 6.522, 21.959], [-5.119, 9.345, 21.938], [-3.778, 5.572, 21.949], [-2.447, 1.809, 21.876], [0.233, 2.746, 21.932], [-6.467, 4.631, 21.972], [-1.781, 4.179, 23.335], [-5.776, 6.989, 23.358], [-4.497, 3.229, 23.331], [0.914, 5.089, 23.362], [-0.439, 0.379, 23.287], [-3.096, 7.917, 23.343]]}, "structure_relaxed_in_r2scan": {"lattice_angstrom": [[4.013, 5.676, 0.0], [-8.027, 5.676, 0.0], [-1.979, 5.344, 40.859]], "species": ["Ta", "Ta", "Ta", "Ta", "Ta", "Ta", "Pd", "Pd", "Pd", "Pd", "Pd", "Pd", "Ge", "Pd", "Pd", "Pd", "Ge", "Pd", "Pd", "Ge", "Ge", "Ge", "Pd", "Ge", "Ge", "Ge", "Ge", "Ge", "Ge", "Ge", "Ge", "Ge", "Ge", "Ge", "Ge", "Ge", "Ge", "Ge", "Ge", "Ge", "Ge", "Ge", "Ge", "Ge", "Ge", "Ge", "Ge", "Ge", "Ge", "Ge", "Ge", "Ge", "Ge", "Ge", "Ge", "Ge", "Ge", "Ge", "Ge", "Ge", "Ge", "Ge", "Ge", "Ge", "Ge", "Ge", "Ge", "Ge", "Ge", "Ge", "Ge", "Ge", "Ge", "Ge", "Ge", "Ge", "Ge", "Ge", "Ge", "Ge", "Ge", "Ge", "Ge", "Ge", "Ge", "Ge", "Ge", "Ge", "Ge", "Ge", "Pd", "Ge", "Pd", "Ge", "Ge", "Ge", "Ge", "Pd", "Pd", "Pd", "Pd", "Pd", "Ge", "Pd", "Pd", "Pd", "Pd", "Pd", "Pd", "Ta", "Ta", "Ta", "Ta", "Ta", "Ta", "Pd", "Pd", "Pd", "Pd", "Pd", "Pd", "Pd", "Pd", "Pd", "Pd", "Pd", "Pd", "Ta", "Ta", "Ta", "Ta", "Ta", "Ta", "Pd", "Pd", "Pd", "Pd", "Pd", "Pd", "Pd", "Pd", "Pd", "Pd", "Pd", "Pd"], "cartesian_positions_angstrom": [[-4.529, 7.798, -16.315], [-1.822, 8.741, -16.251], [-3.082, 4.049, -16.174], [2.193, 5.887, -16.131], [-7.12, 6.814, -16.121], [-0.477, 4.984, -16.11], [-2.609, 6.533, -14.866], [-1.074, 2.496, -14.808], [1.509, 3.498, -14.783], [0.223, 7.474, -14.766], [-3.794, 10.092, -14.721], [-5.104, 5.176, -14.645], [-4.689, 7.549, -13.687], [-2.653, 4.169, -13.415], [2.066, 5.815, -13.38], [-7.22, 6.833, -13.232], [-0.989, 6.044, -13.184], [-2.436, 8.291, -12.528], [0.098, 4.127, -12.286], [-1.391, 2.273, -12.239], [-4.784, 4.405, -12.232], [-3.924, 10.285, -12.138], [0.2, 7.747, -11.83], [2.174, 3.004, -11.768], [-1.976, 7.12, -10.247], [-0.056, 5.457, -10.167], [-4.023, 5.661, -10.146], [1.945, 6.975, -9.947], [-7.958, 5.752, -9.95], [-5.946, 7.153, -9.853], [-1.989, 8.446, -8.104], [-4.028, 4.259, -8.072], [-0.021, 4.241, -8.009], [-2.029, 2.837, -8.02], [-3.952, 9.924, -8.006], [2.029, 2.909, -7.93], [-2.007, 7.095, -6.02], [-6.02, 7.095, -6.02], [2.007, 7.095, -6.02], [-4.013, 5.676, -6.02], [-8.027, 5.676, -6.02], [0.0, 5.676, -6.02], [-4.013, 4.257, -4.013], [-4.013, 9.932, -4.013], [0.0, 4.257, -4.013], [-2.007, 8.514, -4.013], [-6.02, 8.514, -4.013], [-2.007, 2.838, -4.013], [-2.007, 7.095, -2.007], [-6.02, 7.095, -2.007], [2.007, 7.095, -2.007], [-4.013, 5.676, -2.007], [-8.027, 5.676, -2.007], [0.0, 5.676, -2.007], [-4.013, 4.257, 0.0], [-4.013, 9.932, 0.0], [0.0, 4.257, 0.0], [-2.007, 8.514, 0.0], [-6.02, 8.514, 0.0], [-2.007, 2.838, 0.0], [-2.007, 7.095, 2.007], [-6.02, 7.095, 2.007], [2.007, 7.095, 2.007], [-4.013, 5.676, 2.007], [-8.027, 5.676, 2.007], [0.0, 5.676, 2.007], [-4.013, 4.257, 4.013], [-4.013, 9.932, 4.013], [0.0, 4.257, 4.013], [-2.007, 8.514, 4.013], [-6.02, 8.514, 4.013], [-2.007, 2.838, 4.013], [-2.007, 7.095, 6.02], [-6.02, 7.095, 6.02], [2.007, 7.095, 6.02], [-4.013, 5.676, 6.02], [-8.027, 5.676, 6.02], [0.0, 5.676, 6.02], [-1.997, 2.902, 7.923], [-4.038, 4.198, 7.899], [-2.035, 8.506, 8.035], [0.025, 4.297, 8.093], [-4.039, 9.933, 8.067], [-6.014, 8.489, 8.071], [-2.006, 1.593, 9.933], [-5.961, 6.927, 10.022], [-0.087, 0.107, 10.04], [-4.213, 5.21, 10.078], [0.053, 5.7, 10.177], [-1.475, 7.794, 10.353], [-2.297, 5.66, 11.441], [-1.758, 3.196, 11.86], [-4.316, 3.646, 12.001], [-5.95, 7.224, 12.505], [-2.769, 8.203, 12.532], [3.57, 5.906, 12.568], [0.577, 4.961, 12.565], [0.11, 2.67, 13.5], [-5.105, 9.344, 13.49], [-6.37, 4.785, 13.557], [1.495, 7.277, 13.578], [-1.125, 6.55, 13.717], [-3.722, 5.473, 13.72], [-1.791, 4.108, 15.013], [-4.436, 3.242, 14.988], [-3.094, 8.001, 15.036], [-5.758, 7.036, 15.034], [0.859, 5.007, 15.064], [-0.422, 0.318, 15.067], [-2.439, 1.78, 16.369], [-1.084, 6.532, 16.415], [-6.439, 4.629, 16.417], [0.207, 2.712, 16.456], [-5.133, 9.344, 16.435], [-3.76, 5.601, 16.469], [-4.44, 3.218, 17.758], [-0.43, 0.346, 17.787], [-3.103, 7.954, 17.788], [-1.763, 4.165, 17.78], [0.902, 5.089, 17.787], [-5.785, 6.987, 17.784], [-1.093, 6.533, 19.178], [-5.118, 9.341, 19.174], [-3.768, 5.581, 19.184], [-2.439, 1.796, 19.138], [0.234, 2.724, 19.177], [-6.444, 4.622, 19.18], [-1.767, 4.165, 20.543], [-5.784, 6.979, 20.572], [-4.454, 3.22, 20.554], [0.912, 5.097, 20.54], [-0.433, 0.355, 20.535], [-3.104, 7.938, 20.572], [-1.086, 6.514, 21.954], [-5.118, 9.344, 21.94], [-3.777, 5.575, 21.95], [-2.448, 1.793, 21.883], [0.227, 2.736, 21.938], [-6.453, 4.634, 21.966], [-1.785, 4.174, 23.35], [-5.778, 7.002, 23.356], [-4.466, 3.224, 23.326], [0.902, 5.071, 23.352], [-0.442, 0.362, 23.29], [-3.095, 7.925, 23.338]]}}, {"contact_face": "(001)", "contact_strains_percent": [5.2, -2.0], "area_angstrom2": 91.1, "formula": "Ge98Pd68Ta24", "electron_barrier_eV": 0.66, "hole_barrier_eV": -0.01, "interface_energy_J_per_m2": 0.43, "rough_electron_barriers_at_the_semiconductors_upper_and_lower_faces_from_the_field_in_its_middle_eV": [0.61, 0.71], "depth_of_the_deepest_atom_whose_bonding_differs_from_the_bulks_angstrom": 3.9, "k_mesh": [4, 2, 1], "largest_force_eV_per_angstrom": 0.103, "relaxation_settled": true, "thickest_mixed_layer_angstrom": 3.2, "contact_atoms": 92, "contact_atoms_over_3.6_angstrom_from_the_semiconductors": 55, "structure_from_the_learned_potential": {"lattice_angstrom": [[-8.027, 0.0, 0.0], [-4.013, -11.351, 0.0], [-3.381, -2.782, 39.693]], "species": ["Ta", "Ta", "Ta", "Ta", "Ta", "Ta", "Ta", "Ta", "Pd", "Pd", "Pd", "Pd", "Pd", "Pd", "Pd", "Pd", "Pd", "Pd", "Pd", "Pd", "Pd", "Pd", "Pd", "Pd", "Ge", "Ge", "Ge", "Ge", "Ge", "Ge", "Ge", "Ge", "Ge", "Pd", "Ge", "Ge", "Ge", "Ge", "Pd", "Ge", "Ge", "Ge", "Ge", "Ge", "Ge", "Ge", "Ge", "Ge", "Ge", "Ge", "Ge", "Ge", "Ge", "Ge", "Ge", "Ge", "Ge", "Ge", "Ge", "Ge", "Ge", "Ge", "Ge", "Ge", "Ge", "Ge", "Ge", "Ge", "Ge", "Ge", "Ge", "Ge", "Ge", "Ge", "Ge", "Ge", "Ge", "Ge", "Ge", "Ge", "Ge", "Ge", "Ge", "Ge", "Ge", "Ge", "Ge", "Ge", "Ge", "Ge", "Ge", "Ge", "Ge", "Ge", "Ge", "Ge", "Ge", "Ge", "Ge", "Ge", "Ge", "Ge", "Ge", "Ge", "Ge", "Ge", "Ge", "Ge", "Ge", "Ge", "Ge", "Ge", "Ge", "Ge", "Ge", "Ge", "Pd", "Pd", "Pd", "Ge", "Ge", "Ge", "Ge", "Ge", "Ge", "Ge", "Pd", "Pd", "Pd", "Pd", "Pd", "Pd", "Pd", "Ge", "Pd", "Pd", "Pd", "Pd", "Pd", "Pd", "Pd", "Pd", "Ta", "Ta", "Ta", "Ta", "Ta", "Ta", "Ta", "Ta", "Pd", "Pd", "Pd", "Pd", "Pd", "Pd", "Pd", "Pd", "Pd", "Pd", "Pd", "Pd", "Pd", "Pd", "Pd", "Pd", "Ta", "Ta", "Ta", "Ta", "Ta", "Ta", "Ta", "Ta", "Pd", "Pd", "Pd", "Pd", "Pd", "Pd", "Pd", "Pd", "Pd", "Pd", "Pd", "Pd", "Pd", "Pd", "Pd", "Pd"], "cartesian_positions_angstrom": [[-4.157, -5.615, -15.389], [-5.174, -2.752, -15.395], [-1.633, -1.313, -15.369], [-3.142, -8.396, -15.371], [-8.651, -4.107, -15.372], [-7.654, -6.988, -15.356], [-6.655, -9.876, -15.358], [-6.136, 0.14, -15.346], [-2.957, -3.493, -14.045], [-7.359, -1.976, -14.021], [-9.899, -6.234, -14.007], [-5.414, -7.718, -13.992], [-6.369, -4.88, -13.984], [-3.898, -0.658, -13.991], [-4.379, -10.518, -13.983], [-8.908, -9.108, -14.003], [-8.684, -4.07, -12.576], [-1.578, -1.214, -12.399], [-7.609, -6.951, -12.411], [-5.163, -2.691, -12.384], [-6.694, -9.889, -12.466], [-3.151, -8.458, -12.485], [-6.134, 0.065, -12.443], [-4.181, -5.579, -12.256], [-2.86, -3.238, -11.63], [-9.981, -6.485, -11.572], [-6.424, -4.756, -11.441], [-7.447, -2.057, -11.485], [-5.426, -7.787, -11.439], [-3.885, -0.642, -11.351], [-8.805, -9.054, -11.51], [-4.439, -10.402, -11.4], [-8.197, -5.771, -9.919], [-5.954, -1.261, -9.673], [-4.375, -5.279, -9.55], [-2.114, -4.226, -9.547], [-6.093, -8.911, -8.275], [-10.382, -10.12, -9.885], [-6.135, -11.116, -9.713], [-10.184, -8.481, -8.0], [-5.45, -3.26, -8.297], [-3.806, -1.146, -8.184], [-1.822, -2.588, -7.831], [-4.263, -7.195, -7.981], [-8.007, -7.287, -7.977], [-8.139, -0.891, -8.37], [-10.033, -9.932, -6.02], [-6.02, -9.932, -6.02], [-6.02, -4.257, -6.02], [-2.007, -4.257, -6.02], [-8.027, -5.676, -6.02], [-4.013, -5.676, -6.02], [-8.027, -11.351, -6.02], [-4.013, -11.351, -6.02], [-8.027, -7.095, -4.013], [-4.013, -7.095, -4.013], [-4.013, -1.419, -4.013], [-8.027, -1.419, -4.013], [-6.02, -2.838, -4.013], [-2.007, -2.838, -4.013], [-6.02, -8.514, -4.013], [-10.033, -8.514, -4.013], [-6.02, -4.257, -2.007], [-2.007, -4.257, -2.007], [-6.02, -9.932, -2.007], [-10.033, -9.932, -2.007], [-8.027, -11.351, -2.007], [-4.013, -11.351, -2.007], [-4.013, -5.676, -2.007], [-8.027, -5.676, -2.007], [-4.013, -1.419, 0.0], [-8.027, -1.419, 0.0], [-4.013, -7.095, 0.0], [-8.027, -7.095, 0.0], [-6.02, -8.514, 0.0], [-10.033, -8.514, 0.0], [-2.007, -2.838, 0.0], [-6.02, -2.838, 0.0], [-6.02, -9.932, 2.007], [-10.033, -9.932, 2.007], [-2.007, -4.257, 2.007], [-6.02, -4.257, 2.007], [-4.013, -5.676, 2.007], [-8.027, -5.676, 2.007], [-4.013, -11.351, 2.007], [-8.027, -11.351, 2.007], [-4.013, -7.095, 4.013], [-8.027, -7.095, 4.013], [-8.027, -1.419, 4.013], [-4.013, -1.419, 4.013], [-2.007, -2.838, 4.013], [-6.02, -2.838, 4.013], [-10.033, -8.514, 4.013], [-6.02, -8.514, 4.013], [-2.007, -4.257, 6.02], [-6.02, -4.257, 6.02], [-10.033, -9.932, 6.02], [-6.02, -9.932, 6.02], [-4.013, -11.351, 6.02], [-8.027, -11.351, 6.02], [-8.027, -5.676, 6.02], [-4.013, -5.676, 6.02], [-4.075, -1.519, 7.94], [-5.924, -8.346, 7.974], [-8.115, -1.611, 7.984], [-9.964, -8.437, 7.991], [-6.061, -2.971, 8.116], [-3.872, -6.902, 8.144], [-2.163, -3.058, 8.146], [-7.975, -7.005, 8.157], [-3.534, -4.761, 9.63], [-0.018, -0.018, 9.809], [-10.032, -10.014, 9.862], [-5.97, -9.891, 9.852], [-3.895, -0.102, 9.94], [-8.245, -5.252, 10.056], [-5.901, -4.161, 10.234], [-7.642, -7.632, 11.075], [-8.787, -10.242, 11.966], [-9.996, -7.96, 11.911], [-6.039, -5.944, 12.0], [-5.305, -8.865, 12.055], [-2.663, -4.846, 12.002], [-3.768, -1.605, 12.081], [-7.292, -3.236, 12.087], [-0.244, -0.69, 12.16], [-8.499, -5.647, 12.974], [-1.614, -2.718, 12.902], [-3.949, -6.908, 12.948], [-4.906, -3.893, 13.039], [-6.017, -1.259, 13.172], [-11.236, -9.901, 13.166], [-6.416, -11.055, 13.177], [-7.567, -8.532, 13.446], [-9.856, -7.759, 14.567], [-6.187, -6.103, 14.554], [-2.716, -4.837, 14.57], [-7.354, -3.495, 14.582], [-5.251, -8.87, 14.65], [-3.654, -1.838, 14.643], [-8.841, -10.524, 14.67], [-0.326, -0.722, 14.673], [-4.99, -4.005, 15.941], [-11.093, -9.881, 15.991], [-8.523, -5.636, 15.946], [-6.033, -1.333, 15.984], [-3.978, -6.863, 15.991], [-6.522, -11.06, 16.025], [-1.524, -2.737, 16.014], [-7.536, -8.309, 16.088], [-9.855, -7.755, 17.346], [-6.227, -6.165, 17.343], [-2.742, -4.788, 17.32], [-0.291, -0.611, 17.368], [-8.81, -10.509, 17.393], [-5.216, -8.96, 17.376], [-7.301, -3.465, 17.344], [-3.717, -1.878, 17.369], [-7.532, -8.342, 18.791], [-3.985, -6.86, 18.788], [-8.562, -5.603, 18.739], [-6.044, -1.314, 18.767], [-6.489, -11.102, 18.788], [-11.076, -9.85, 18.791], [-4.985, -4.037, 18.746], [-1.503, -2.704, 18.786], [-5.258, -9.001, 20.17], [-9.807, -7.702, 20.158], [-6.271, -6.206, 20.141], [-3.752, -1.919, 20.158], [-0.259, -0.574, 20.165], [-8.791, -10.514, 20.16], [-2.754, -4.777, 20.146], [-7.285, -3.452, 20.142], [-7.535, -8.371, 21.551], [-3.992, -6.883, 21.544], [-8.559, -5.565, 21.517], [-6.04, -1.31, 21.541], [-6.497, -11.15, 21.551], [-11.052, -9.792, 21.544], [-5.004, -4.072, 21.532], [-1.493, -2.654, 21.544], [-5.249, -9.016, 22.956], [-9.796, -7.67, 22.963], [-6.28, -6.22, 22.93], [-3.751, -1.947, 22.956], [-0.236, -0.539, 22.965], [-8.801, -10.523, 22.947], [-2.744, -4.757, 22.941], [-7.292, -3.438, 22.948]]}, "structure_relaxed_in_r2scan": {"lattice_angstrom": [[-8.027, 0.0, 0.0], [-4.013, -11.351, 0.0], [-3.394, -2.821, 39.648]], "species": ["Ta", "Ta", "Ta", "Ta", "Ta", "Ta", "Ta", "Ta", "Pd", "Pd", "Pd", "Pd", "Pd", "Pd", "Pd", "Pd", "Pd", "Pd", "Pd", "Pd", "Pd", "Pd", "Pd", "Pd", "Ge", "Ge", "Ge", "Ge", "Ge", "Ge", "Ge", "Ge", "Ge", "Pd", "Ge", "Ge", "Ge", "Ge", "Pd", "Ge", "Ge", "Ge", "Ge", "Ge", "Ge", "Ge", "Ge", "Ge", "Ge", "Ge", "Ge", "Ge", "Ge", "Ge", "Ge", "Ge", "Ge", "Ge", "Ge", "Ge", "Ge", "Ge", "Ge", "Ge", "Ge", "Ge", "Ge", "Ge", "Ge", "Ge", "Ge", "Ge", "Ge", "Ge", "Ge", "Ge", "Ge", "Ge", "Ge", "Ge", "Ge", "Ge", "Ge", "Ge", "Ge", "Ge", "Ge", "Ge", "Ge", "Ge", "Ge", "Ge", "Ge", "Ge", "Ge", "Ge", "Ge", "Ge", "Ge", "Ge", "Ge", "Ge", "Ge", "Ge", "Ge", "Ge", "Ge", "Ge", "Ge", "Ge", "Ge", "Ge", "Ge", "Ge", "Ge", "Ge", "Pd", "Pd", "Pd", "Ge", "Ge", "Ge", "Ge", "Ge", "Ge", "Ge", "Pd", "Pd", "Pd", "Pd", "Pd", "Pd", "Pd", "Ge", "Pd", "Pd", "Pd", "Pd", "Pd", "Pd", "Pd", "Pd", "Ta", "Ta", "Ta", "Ta", "Ta", "Ta", "Ta", "Ta", "Pd", "Pd", "Pd", "Pd", "Pd", "Pd", "Pd", "Pd", "Pd", "Pd", "Pd", "Pd", "Pd", "Pd", "Pd", "Pd", "Ta", "Ta", "Ta", "Ta", "Ta", "Ta", "Ta", "Ta", "Pd", "Pd", "Pd", "Pd", "Pd", "Pd", "Pd", "Pd", "Pd", "Pd", "Pd", "Pd", "Pd", "Pd", "Pd", "Pd"], "cartesian_positions_angstrom": [[-4.139, -5.624, -15.348], [-5.153, -2.876, -15.386], [-1.594, -1.244, -15.372], [-3.1, -8.226, -15.347], [-8.613, -3.923, -15.353], [-7.66, -7.012, -15.354], [-6.624, -9.99, -15.346], [-6.095, 0.204, -15.314], [-2.906, -3.443, -14.015], [-7.26, -1.878, -14.007], [-9.773, -6.096, -13.981], [-5.48, -7.781, -13.978], [-6.441, -4.938, -13.97], [-3.948, -0.738, -13.987], [-4.295, -10.414, -13.964], [-8.866, -9.074, -13.967], [-8.614, -3.954, -12.499], [-1.508, -1.151, -12.444], [-7.566, -6.945, -12.314], [-5.182, -2.755, -12.366], [-6.692, -9.949, -12.474], [-3.114, -8.348, -12.523], [-6.071, 0.11, -12.402], [-4.168, -5.587, -12.409], [-2.832, -3.125, -11.608], [-9.976, -6.416, -11.572], [-6.346, -4.794, -11.39], [-7.417, -1.96, -11.482], [-5.391, -7.826, -11.417], [-3.852, -0.652, -11.333], [-8.763, -9.054, -11.483], [-4.398, -10.328, -11.356], [-8.16, -5.791, -9.912], [-5.911, -1.273, -9.659], [-4.449, -5.262, -9.54], [-2.144, -4.274, -9.596], [-6.12, -8.924, -8.275], [-10.33, -10.138, -9.864], [-6.12, -11.1, -9.721], [-10.201, -8.459, -7.996], [-5.402, -3.23, -8.25], [-3.765, -1.121, -8.197], [-1.814, -2.624, -7.868], [-4.308, -7.2, -7.99], [-8.008, -7.3, -7.955], [-8.161, -0.888, -8.39], [-10.033, -9.932, -6.02], [-6.02, -9.932, -6.02], [-6.02, -4.257, -6.02], [-2.007, -4.257, -6.02], [-8.027, -5.676, -6.02], [-4.013, -5.676, -6.02], [-8.027, -11.351, -6.02], [-4.013, -11.351, -6.02], [-8.027, -7.095, -4.013], [-4.013, -7.095, -4.013], [-4.013, -1.419, -4.013], [-8.027, -1.419, -4.013], [-6.02, -2.838, -4.013], [-2.007, -2.838, -4.013], [-6.02, -8.514, -4.013], [-10.033, -8.514, -4.013], [-6.02, -4.257, -2.007], [-2.007, -4.257, -2.007], [-6.02, -9.932, -2.007], [-10.033, -9.932, -2.007], [-8.027, -11.351, -2.007], [-4.013, -11.351, -2.007], [-4.013, -5.676, -2.007], [-8.027, -5.676, -2.007], [-4.013, -1.419, 0.0], [-8.027, -1.419, 0.0], [-4.013, -7.095, 0.0], [-8.027, -7.095, 0.0], [-6.02, -8.514, 0.0], [-10.033, -8.514, 0.0], [-2.007, -2.838, 0.0], [-6.02, -2.838, 0.0], [-6.02, -9.932, 2.007], [-10.033, -9.932, 2.007], [-2.007, -4.257, 2.007], [-6.02, -4.257, 2.007], [-4.013, -5.676, 2.007], [-8.027, -5.676, 2.007], [-4.013, -11.351, 2.007], [-8.027, -11.351, 2.007], [-4.013, -7.095, 4.013], [-8.027, -7.095, 4.013], [-8.027, -1.419, 4.013], [-4.013, -1.419, 4.013], [-2.007, -2.838, 4.013], [-6.02, -2.838, 4.013], [-10.033, -8.514, 4.013], [-6.02, -8.514, 4.013], [-2.007, -4.257, 6.02], [-6.02, -4.257, 6.02], [-10.033, -9.932, 6.02], [-6.02, -9.932, 6.02], [-4.013, -11.351, 6.02], [-8.027, -11.351, 6.02], [-8.027, -5.676, 6.02], [-4.013, -5.676, 6.02], [-4.071, -1.504, 7.958], [-5.946, -8.34, 7.975], [-8.138, -1.624, 7.975], [-9.957, -8.434, 7.986], [-6.074, -2.942, 8.093], [-3.884, -6.919, 8.134], [-2.182, -3.101, 8.171], [-7.983, -6.974, 8.185], [-3.672, -4.798, 9.61], [-0.001, -0.04, 9.811], [-10.047, -9.99, 9.879], [-5.916, -9.897, 9.85], [-3.865, -0.078, 9.98], [-8.343, -5.138, 10.069], [-5.972, -4.125, 10.22], [-7.746, -7.406, 11.02], [-8.77, -10.193, 11.957], [-10.044, -7.989, 11.863], [-5.97, -5.917, 11.974], [-5.335, -8.775, 12.011], [-2.636, -4.939, 11.913], [-3.717, -1.607, 12.074], [-7.281, -3.223, 12.11], [-0.25, -0.754, 12.144], [-8.471, -5.577, 13.032], [-1.655, -2.797, 12.889], [-3.928, -6.904, 12.949], [-4.864, -3.805, 13.018], [-5.991, -1.218, 13.187], [-11.251, -9.949, 13.16], [-6.397, -11.002, 13.1], [-7.572, -8.334, 13.388], [-9.866, -7.814, 14.549], [-6.117, -6.02, 14.543], [-2.726, -4.853, 14.538], [-7.349, -3.484, 14.579], [-5.251, -8.841, 14.604], [-3.6, -1.712, 14.617], [-8.78, -10.463, 14.637], [-0.4, -0.752, 14.618], [-4.963, -3.862, 15.927], [-11.097, -9.964, 15.936], [-8.514, -5.687, 15.911], [-6.024, -1.292, 15.952], [-3.964, -6.839, 15.947], [-6.494, -10.966, 15.998], [-1.526, -2.766, 15.983], [-7.515, -8.267, 16.066], [-9.9, -7.843, 17.306], [-6.187, -6.102, 17.319], [-2.745, -4.777, 17.264], [-0.343, -0.693, 17.317], [-8.796, -10.496, 17.379], [-5.148, -8.847, 17.335], [-7.315, -3.511, 17.318], [-3.646, -1.765, 17.35], [-7.507, -8.315, 18.759], [-3.919, -6.776, 18.769], [-8.619, -5.7, 18.7], [-6.071, -1.354, 18.733], [-6.405, -10.961, 18.765], [-11.136, -9.963, 18.75], [-4.922, -3.946, 18.727], [-1.51, -2.748, 18.757], [-5.218, -8.869, 20.149], [-9.822, -7.832, 20.125], [-6.251, -6.162, 20.118], [-3.726, -1.789, 20.137], [-0.266, -0.624, 20.132], [-8.787, -10.543, 20.135], [-2.724, -4.733, 20.124], [-7.282, -3.561, 20.11], [-7.539, -8.396, 21.539], [-3.917, -6.751, 21.517], [-8.622, -5.724, 21.476], [-6.07, -1.398, 21.518], [-6.409, -11.023, 21.533], [-11.111, -9.911, 21.499], [-4.954, -4.008, 21.517], [-1.472, -2.622, 21.488], [-5.169, -8.874, 22.942], [-9.868, -7.82, 22.938], [-6.267, -6.22, 22.894], [-3.677, -1.848, 22.933], [-0.234, -0.596, 22.974], [-8.83, -10.582, 22.918], [-2.655, -4.672, 22.935], [-7.359, -3.58, 22.91]]}}], "notes_on_the_results": {"notes": ["the chemical potentials given are in the middle of the range that the two crystals allow; the search could add or remove atoms at those, as if from a reservoir, and the interface energy includes what that gained; had the two crystals been their only source, with pure elements left over, the same cells would give about 1.0 J/m², or less if those elements reacted in turn", "at hole barriers under 0.02 eV the Fermi level is inside r²SCAN's own valence band, whose holes may hold the barrier up", "in all of its cells the two crystals have mixed, so the interface isn't abrupt: the barrier there is that of the mixed layer found, and not of the contact's own crystal and face, and the interface energy includes the heat of that reaction, as far as this thin cell and short search let it go"]}, "run_times": ["structure search with the learned potential PET-MAD, 4 runs (93 to 190 atoms): 422 to 941 s each on 16 vCPUs (AMD EPYC).", "r²SCAN relaxation in our DFT code, 2 runs (101 to 145 atoms): 131 to 239 s each on 16 vCPUs (AMD EPYC, Intel Xeon).", "r²SCAN single point in our DFT code (101 atoms): 442 s on 16 vCPUs (AMD EPYC).", "r²SCAN single point in our DFT code, 2 runs (145 to 190 atoms): 159 to 218 s each on 60 vCPUs (AMD EPYC).", "r²SCAN relaxation in our DFT code (190 atoms): 369 s on 60 vCPUs (AMD EPYC)."]}